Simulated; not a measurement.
{"formula": "MnC4N6", "space_group": "P4_2/mnm", "property": "lattice thermal conductivity", "of": {"temperature_K": 600}, "method": {"name": "the phonons' Boltzmann equation with three-phonon, four-phonon and isotope scattering but none by spins, and wave-like tunnelling between branches, on forces from r²SCAN", "program": "The DFT code, phono3py 4.13 and FourPhonon 1.3, with our own scripts for the force constants", "known_error": "In our tests near 300 K, some in PBEsol, crystals that were too anharmonic for this method or had imaginary modes came out at 0.3 to 4 times the measured value."}, "notes": ["The crystal is taken as perfectly ordered, and any mixing of its elements on one kind of site, as in a solid solution, would usually lower the conductivity, and greatly if their masses differ widely.", "The forces are those of the antiferromagnetic state that was calculated, at 0 K. Heat that the spins carry is left out, and so is their scattering of phonons. That scattering would lower the lattice's part, above all where the spins are disordered. In our test at 300 K, MnF₂, MnO and MnTe, and NiO and Fe₂O₃ with a U, came out at 0.7 to 1.4 times their measured conductivities, but Cr₂O₃ at 3.4 times.", "An element's sites are numbered in the order in which the structure lists them.", "Wavevectors q are in the reciprocal axes of the conventional cell.", "The remaining notes are on the crystal's structure and ground state.", "r²SCAN can choose the wrong magnetic order, or give one to a crystal that really has none."], "caution": "Some of these results are doubtful; see the notes after them.", "structure": {"cell": {"a": 6.953, "c": 7.541}, "sites": [["Mn", "2a", 0, 0, 0], ["C", "8j", 0.302, 0.302, 0.1504], ["N", "4f", 0.2372, 0.2372, 0], ["N", "8j", 0.3494, 0.3494, 0.2918]], "relaxed_in": "r²SCAN", "starting_structure": "a calculated one from the Materials Cloud three-dimensional crystals database, as copied in the data set Massive Atomic Diversity"}, "values": {"conductivity_W_per_m_K": null}, "ground_state": {"method": "r²SCAN", "program": "dft", "energy_above_hull_meV_per_atom": 301, "magnetic_order": "antiferromagnetic"}, "notes_on_the_results": {"notes": ["The conductivity isn't settled, since the calculation gives its phonons a mean width of 71.2% of their frequencies, counting none as over 100%, which is too wide for the method, whose limit is 8%. That width may be the method's error, since the crystal has stiff bonds, with phonons up to 2330 cm⁻¹, and where such bonds swing, as in a molecular ion, this method can overstate four-phonon scattering. Without four-phonon scattering, whose calculated rates are unsure once they are so high, the mean width would be 7.9%. The fitted force constants give no imaginary phonon.", "The solution itself came to 1.08 W/(m K), as a mean over directions. That and the figures below may be far off, and count as no values. In our tests, crystals that were too anharmonic mostly came out at 0.4 to 0.9 times their measured conductivities, but CuI at 4 times. The force constants were fitted to the forces in 62 randomly displaced supercells, with Born charges found by perturbation theory with PBEsol+U, on the crystal as relaxed in that, with a U of 3.9 eV on Mn.", "By direction, the solution came to 0.37 W/(m K) in the plane of a and b, and 2.48 along c.", "The heat capacity is 1.99 MJ/(m³ K). In displacements as large as classical thermal motion's, the cubic forces are 23% of the harmonic ones. The strongest bonds set that figure, which says little of a loosely held atom. Over all the modes, most of which carry little heat, the phonons' widths are on average 71.2% of their frequencies, and would be 7.9% without four-phonon scattering. Four-phonon collisions make 85% of the scattering of those that carry the heat.", "Half of the heat is carried by phonons below 67 cm⁻¹, and nine tenths below 219, in a spectrum that reaches 2330 and whose widest gap runs from 1393 to 2237. Half is carried by free paths of over 0.21 nm, in modes that hold 2.7% of the heat capacity. Half is carried by phonons that are faster than 2.5 km/s, and half by those that live longer than 0.08 ps. These medians follow whichever modes still carry the heat, so more scattering can raise them. Those figures are of the mean over directions. In the worst one, half of the heat is carried by modes that hold 0.25% of the heat capacity, and the carriers' velocities have a median component that way of 1.9 km/s, and their lifetimes a median of 0.21 ps. In the best, those are 2.8%, 2.5 km/s and 0.06 ps.", "By frequency, in steps of 50 cm⁻¹ from zero, the shares of the heat are 39, 31, 12, 7, 5 and 5%, with 1% above 300. By branch, counted from the lowest at each wavevector, the first 6 carry 16, 17, 8, 5, 4 and 9%, and the other 60 together 41%.", "These are the 8 modes with the largest shares of the heat on this mesh of 343 wavevectors, each with its number of equivalent wavevectors, its frequency, speed and lifetime, and their joint share: branch 2 at q = (1/7, 0, 0), ×4, 21 cm⁻¹, 2.9 km/s, 1.8 ps, 6.5%; branch 6 at q = (1/7, 0, 1/7), ×8, 67 cm⁻¹, 6.2 km/s, 0.11 ps, 3.1%; branch 2 at q = (1/7, 1/7, 0), ×4, 23 cm⁻¹, 2.5 km/s, 1.1 ps, 2.5%; branch 1 at q = (1/7, 0, 0), ×4, 15 cm⁻¹, 2.2 km/s, 1.1 ps, 2.3%; branch 1 at q = (2/7, 1/7, 0), ×8, 24 cm⁻¹, 3.7 km/s, 0.28 ps, 2.1%; branch 3 at q = (1/7, 0, 0), ×4, 23 cm⁻¹, 2.9 km/s, 0.49 ps, 1.8%; branch 2 at q = (1/7, 0, 1/7), ×8, 25 cm⁻¹, 2.8 km/s, 0.32 ps, 1.8%; branch 6 at q = (1/7, 1/7, 1/7), ×8, 71 cm⁻¹, 5.9 km/s, 0.07 ps, 1.6%. The modes nearest Γ also stand for the longer waves that the mesh misses, so their shares, and those of the lowest frequencies, depend on the mesh. The four-phonon rates are sampled at random, so the lifetime and share of a mode that is scattered mostly that way can be far off.", "It would be 63% higher without four-phonon scattering, the same with one isotope of each element, and the same by relaxation times. Tunnelling between modes gives 95% of it, or 1.0 W/(m K), which is left out of the shares of the heat above. In grains of 100 nm, whose walls scatter every phonon, it is 1.08 W/(m K), or 100% as much. That includes 1.0 W/(m K) of tunnelling, which was calculated again with the walls' scattering added to the modes' widths. Of the heat in those grains, tunnelling aside, half is carried below 67 cm⁻¹ and nine tenths below 220, and the lowest three branches carry 41%. With tunnelling, the conductivity within such a grain is 0.37 W/(m K) along a, 0.37 along b and 2.48 along c. Tunnelling isn't calculated again for the mean values without four-phonon scattering and with one isotope of each element, but is held at 1.0 W/(m K).", "By the fitted force constants, the lowest optical mode at Γ is 24 cm⁻¹, moving the atoms mostly perpendicular to c, with 62% of its kinetic energy on N (32% on N2 and 30% on N1) and 38% on C; and the lowest mode of the waves that double the cell, at M, is 26 cm⁻¹, moving the atoms mostly perpendicular to c, with 43% of its kinetic energy on N (33% on N2), 39% on Mn and 17% on C. Under 40 cm⁻¹ the fit can be off by tens of cm⁻¹, and can hide a weak instability. A mode can be low because its atoms are heavy, so these shares needn't show which atom is held most loosely.", "At 600 K its phonons are strongly damped. Heat then also shifts their frequencies, which is left out, and can change the value by a third or more. The widths and the four-phonon share may be too high, and the conductivity too low, since the crystal has stiff bonds, with phonons up to 2330 cm⁻¹, and where such bonds swing, as in a molecular ion, this method can overstate four-phonon scattering.", "In its harmonic spectrum, by frozen waves, a mode at Γ or on the zone's boundary is too soft, beside the calculation's noise, to be sure of its frequency or that it's real.", "The remaining notes are on the crystal's structure and ground state.", "Without a U, the gap in r²SCAN of a compound with moments on an open d shell can be several times too narrow."]}, "run_times": {"this_property": ["Drawing of randomly displaced supercells: 2 s on 4 vCPUs (AMD EPYC).", "r²SCAN single point, 29 runs (spin-polarised): from 17 s (66 atoms, 4 k-points) to 3.6 min (110 atoms, 4 k-points) on 4 vCPUs, summing to 32 min.", "r²SCAN single point, 36 runs (spin-polarised): from 8 s (66 atoms, 4 k-points) to 1.7 min (110 atoms, 2×2×2 k-mesh) on 16 vCPUs, summing to 12 min.", "r²SCAN single point (88 atoms, 4 k-points, spin-polarised): 3 s on one H100 GPU.", "PBEsol+U single point (22 atoms, 36 k-points, spin-polarised): 10 s on 4 vCPUs (Intel Xeon 6975P-C).", "PBEsol+U single point (22 atoms, 96 k-points, spin-polarised): 19 s on 16 vCPUs (Intel Xeon).", "PBEsol+U relaxation (22 atoms, 36 k-points, spin-polarised, 7 steps): 31 s on 4 vCPUs (Intel Xeon Platinum 8488C).", "PBEsol+U single point with band energies, 3 runs (22 atoms, 96 k-points, spin-polarised): from 17 s (bands at 40 k-points) to 30 s (bands at 64 k-points) on 4 vCPUs, summing to 66 s.", "PBEsol+U DFPT permittivity and Born charges with their ground state (22 atoms, 36 k-points, spin-polarised): 30 s on one H100 GPU.", "phono3py and FourPhonon, phonon Boltzmann transport with three-phonon scattering and randomly sampled four-phonon processes, after a fit of force constants to given forces (22 atoms, 343 three-phonon q-points): 2.7 min on 16 vCPUs (Intel Xeon).", "Together these used 6.3 vCPU-hours and 33 s of an H100."]}}